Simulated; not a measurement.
{"fragment": "NiI", "formula": "NiI", "face": "Ni₂Al₃(10-11)", "about": "Part of a network of reactions for the thermal atomic layer deposition of Ni2Al3 on itself. The slab was cut from the crystal at rev-vdW-DF2's lattice (a = 4.023, c = 4.895 Å), and is 8.5 Å thick, with its lowest 56% of atoms held and Al outermost. In rev-vdW-DF2 it had the lowest surface energy of 27 endings of 9 low-index faces that aren't polar, each in its smallest cell, at chemical potentials midway between those of the film's equilibria with its two neighbouring solids. In rev-vdW-DF2's tests of this slab with Cl, CO and an adatom, a finer k-mesh than the energies' moved an energy of adsorption by up to 0.01 eV (0.9%), a wider cell (where the site was the same) by 0.01 eV (0.9%), and more held layers by 0.04 eV (2.9%), where the percentages are of those energies' mean size.", "method": "Plane-wave PAW DFT. rev-vdW-DF2 made the structures and vibrations, from starts that learned potentials proposed, and r²SCAN+rVV10, optB88-vdW and RPBE are single points on those structures. optB88-vdW is close kin to rev-vdW-DF2, so their agreement shows little, and RPBE has no dispersion, so it binds large fragments too weakly. A star marks what is adsorbed. Each fragment is alone in its cell on a clean face, where a film that grows is crowded and rough. Energies are electronic, with no zero-point energy unless they say so. The slab is Al60Ni30, with its lowest 50 atoms held, in a cell of 1.21 nm² by 25 Å, with a dipole correction. Its k-mesh is 2×2 shifted for structures and 3×3 for energies, which are extrapolated from a Gaussian smearing of 0.2 eV. Each energy had a search for lower electronic states. rev-vdW-DF2's also tested for a magnet, and the other methods have spin only where it found one. Free molecules and solids were relaxed in rev-vdW-DF2 too, in cells and meshes of their own, and each method has one cutoff for them and the slab. Atoms count as bonded within 1.22 times the sum of their covalent radii plus 0.1 Å, and hollows of different stacking aren't told apart. Wavenumbers are with the slab held still, so by the reduced mass the stretch of a bond to one of its atoms is too low, by up to about half where that atom is much the lighter.", "search": "The learned potential PET-MAD relaxed 40 starts, which were made by docking it at random sites. It then tried 16 changes to the lowest. Another learned potential relaxed 48 more starts. DFT relaxed 5 of the proposed structures.", "known_errors": ["Against 9 binding energies of H, O and small molecules on Ru, Rh and Ir, derived from measurements, the mean absolute error was 0.33 eV (29% of the mean size) in rev-vdW-DF2, 0.49 (43%) in r²SCAN+rVV10, 0.33 (29%) in optB88-vdW and 0.29 (25%) in RPBE. In rev-vdW-DF2, all of them were too strong. RPBE's error is mostly that of NH₃ and two alkanes, which it binds too weakly or not at all. In rev-vdW-DF2, 7 differences between them of over 0.2 eV (0.61 on average) were 25% off, and 100% had the right sign. So rev-vdW-DF2 missed our pass mark (0.2 eV and 25%, with differences under 50% off and 85% right in sign). Trends between faces are barely tested. No measured case had a halogen, a precursor or a large ligand, or was on Mo or a compound.", "In all 26 whole reactions that were checked against tabulated enthalpies (of metal halides, carbonyls and RuO₄), all four methods put the way from the gaseous precursor to the film too far uphill, by a mean 1.6 to 1.9 eV a molecule (47% to 57% of the mean size). Their spread doesn't show this error, and how it's shared among the steps is unknown.", "A random 75 early fragments were searched again, about three times as hard and from another seed. In rev-vdW-DF2 that found a state over 0.1 eV lower (3% of a mean formation energy) in 6 of them, by at most 0.8 eV. The larger ones among them had had about 50 to 65 starts on PET-MAD, where later ones have 112."], "formation_energy_eV": {"reaction": "Ni(solid) + HI(g) → NiI* + 0.5 H2(g)", "rev-vdW-DF2": -2.54, "r²SCAN+rVV10": -2.56, "optB88-vdW": -2.66, "RPBE": -2.35, "range": "0.31 eV, 12% of their mean size (0.12 eV without RPBE)", "signs": "agree"}, "in_rev-vdW-DF2": {"bonded": "Ni to 4 Al; I to 1 Al", "bonds_to_the_slab_Å": {"Ni1–Al(s)": [2.36, 2.37, 2.39, 2.39], "I2–Al(s)": [2.81]}, "own_bonds_Å": {"Ni1–I2": 2.53}, "bader_charge_e": -2.18, "bader_charges_e": {"Ni1": -1.65, "I2": -0.54}, "work_function_eV": {"clean": 3.87, "with_it": 4.25}, "largest_move_of_a_slab_atom_Å": 0.3, "wavenumbers_cm-1": "23 48 98 156 179 230", "poses_and_their_eV_above_it_on_the_structures_mesh": [["Ni to 4 Al; I to 1 Al", 0.0], ["Ni to 4 Al; I to 1 Al", 0.06], ["Ni to 4 Al; I to 1 Al", 0.24], ["Ni to 4 Al and 1 Ni; I to 1 Al", 0.36]], "structure_Å": "Ni1 0.00 0.00 1.47; I2 1.06 1.77 2.93; Al(s) -1.65 0.93 0.01; Al(s) 1.60 -1.01 0.00; Al(s) 1.00 1.68 0.13; Al(s) -0.99 -1.65 0.11"}, "run_times": ["a search for a fragment's poses with the learned potential PET-MAD (92 atoms): 114 s on 16 vCPUs (Intel Xeon).", "relaxations with a learned potential, and not DFT (92 atoms): 4 s on one shared H100.", "rev-vdW-DF2 relaxation of a slab, 6 runs (90 to 92 atoms): 31 to 305 s each on 16 vCPUs (AMD EPYC, Intel Xeon).", "rev-vdW-DF2 single point on a slab, with a search for lower electronic states, 3 runs (90 to 92 atoms): 43 to 650 s each on 16 vCPUs (Intel Xeon).", "r²SCAN+rVV10 single point on a slab, with a search for lower electronic states, 2 runs (90 to 92 atoms): 135 to 361 s each on 16 vCPUs (AMD EPYC, Intel Xeon).", "optB88-vdW single point on a slab, with a search for lower electronic states, 2 runs (90 to 92 atoms): 32 to 41 s each on 16 vCPUs (AMD EPYC).", "RPBE single point on a slab, with a search for lower electronic states, 2 runs (90 to 92 atoms): 42 to 79 s each on 16 vCPUs (AMD EPYC, Intel Xeon).", "rev-vdW-DF2 force constants of an adsorbate by finite differences in the DFT code (92 atoms): 579 s on 16 vCPUs (Intel Xeon)."]}